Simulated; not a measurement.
{"formula": "Pb2B2O5", "space_group": "P1", "property": "point defect", "of": {"defect": "interstitial H"}, "method": {"name": "r²SCAN supercell at one k-point, searched from several starting structures in PBEsol, corrected for its size, and set against HSE06's band edges", "program": "VASP 6.6.1, with our DFT code for the band edges and the permittivity, and pydefect 0.10.1 for the correction", "known_error": "Hydrogen's levels were 0.07 eV from measured ones on average in eight semiconductors, though in wide gaps it came out deep where a shallow state is also seen; formation energies were 0.5 eV off for Schottky and Frenkel pairs, nearly all in halides, and a like calculation of neutral oxygen vacancies was 0.8 eV off."}, "notes": ["Charges from +1 to −1 were calculated, in a supercell of 108 atoms whose images lie 11.7 Å apart. There, at one mean-value k-point, away from Γ, VASP relaxed twelve defect structures with PBEsol, and then, with r²SCAN, the best at each charge that the defect held. A relaxation stops, often at its first step in the second functional, once it is predicted to gain under 4 meV more in the first or 8 meV in the second, and that gain is counted. One that runs out of steps may have up to 50 meV left. The size correction (after Kumagai and Oba) uses a static permittivity of 10.8 to 16.0 by axis.", "Only its likeliest places were calculated, so a lower one may have been missed. Only the nearest neighbours are listed, so longer bonds may be left out. In such a compound of Pb, HSE06's gap may be too wide as well as too narrow, and the levels' depths err with it. The edges' error also passes into the formation energies of charged states, and of those with a shallow or localised carrier.", "The remaining notes are on the crystal's structure and ground state.", "The gap in r²SCAN is typically 20 to 30% too narrow, by our tests.", "With spin–orbit coupling a gap in r²SCAN is usually too narrow, so it needn't be nearer the real one than the gap without."], "structure": {"cell": {"a": 6.999, "b": 7.243, "c": 7.843, "alpha": 76.39, "beta": 76.63, "gamma": 73.66}, "sites": [["Pb", "1a", 0, 0, 0], ["Pb", "1a", 0.0168, 0.0841, 0.4871], ["Pb", "1a", 0.1926, 0.5564, 0.328], ["Pb", "1a", 0.566, 0.9541, 0.8559], ["Pb", "1a", 0.6642, 0.4707, 0.6621], ["Pb", "1a", 0.7514, 0.4872, 0.1711], ["B", "1a", 0.0431, 0.6396, 0.7983], ["B", "1a", 0.1895, 0.3099, 0.6991], ["B", "1a", 0.2023, 0.3453, 0.0069], ["B", "1a", 0.4906, 0.8596, 0.3942], ["B", "1a", 0.5234, 0.1634, 0.1583], ["B", "1a", 0.53, 0.1572, 0.4825], ["O", "1a", 0.0334, 0.2586, 0.0983], ["O", "1a", 0.0455, 0.1889, 0.7305], ["O", "1a", 0.0782, 0.5215, 0.6735], ["O", "1a", 0.117, 0.562, 0.9557], ["O", "1a", 0.305, 0.266, 0.8427], ["O", "1a", 0.3255, 0.2877, 0.5236], ["O", "1a", 0.3445, 0.3235, 0.1262], ["O", "1a", 0.4699, 0.9702, 0.2272], ["O", "1a", 0.4866, 0.6675, 0.4335], ["O", "1a", 0.5153, 0.9504, 0.5223], ["O", "1a", 0.614, 0.2102, 0.2933], ["O", "1a", 0.6627, 0.1712, 0.5965], ["O", "1a", 0.6709, 0.1463, 0.9938], ["O", "1a", 0.9023, 0.4318, 0.407], ["O", "1a", 0.9314, 0.8271, 0.7695]], "relaxed_in": "r²SCAN", "starting_structure": "a calculated one from the Materials Project"}, "values": {"host_band_gap_eV": 3.76, "stable_charges": [1, -1], "transition_levels": [{"charges": "+1/-1", "above_valence_band_eV": 2.86, "below_conduction_band_eV": 0.9}], "formation_energy_with_fermi_level_at_valence_band_top_eV": {"+1": -1.55, "-1": 4.17}, "formation_energy_with_fermi_level_in_mid_gap_eV": 0.33, "growth_for_these_energies": {"favours_the_defect": "most", "chemical_potentials_from_elements_at_0_K_eV": {"H": -0.71}, "in_equilibrium_with": ["H₂ gas at 1000 K and 1 bar"]}}, "ground_state": {"method": "r²SCAN", "program": "our DFT code", "energy_above_hull_meV_per_atom": 0, "magnetic_order": "none"}, "notes_on_the_results": {"notes": ["Aligned by the mean electrostatic potential, HSE06's valence-band top lies 0.48 eV below r²SCAN's, and its conduction-band bottom 0.19 eV above r²SCAN's, whose gap is 3.09 eV with the supercell's settings. These values leave out spin–orbit coupling, which narrows the ground state's gap by 0.14 eV. Unless it is said below, a deep level stays put while those edges move, so its depth changes by that edge's shift.", "The level (+1/−1) takes more than one electron at once (negative U), and there the charge 0 lies 0.21 eV higher with its electron self-trapped (and its self-interaction taken out).", "At a charge of +1, it has 1 O at 0.98 Å. At a charge of −1, it has 3 Pb at 2.16 to 2.51 Å and 1 O at 2.64 Å.", "The following capture's numbers are only for information, and aren't settled, since one of its two states is never stable. At a charge of 0 the defect can capture a hole from the valence-band top, which frees 3.07 eV. The atoms then move, by 8.5 amu^½ Å in mass-weighted distance, and give 1.01 eV to phonons, so the emission peaks at 2.06 eV. Of that relaxation, 0.26 eV is the correction for the cell's size, mostly for the ions' polarisation beyond it. The motion and its forces are only those within the cell. By the forces that set off that motion, the phonons' mean energy is 39 meV, and so the Huang–Rhys factor is 25. That makes the band 0.47 eV wide at half its height in the cold, and 0.59 eV at 300 K. The two states' parabolas cross 1.1 eV up, which is the classical barrier to capture without light. Any error in HSE06's gap passes into these energies. This capture is at the level (+1/0), 3.07 eV above the valence-band top and 0.69 eV below the conduction-band bottom. That isn't among the levels above, since the state at a charge of 0 misses being stable by 0.21 eV where it comes nearest. In that state the electron traps itself. 45% of its orbital is on one Pb, with 7% on another Pb nearby. The first Pb's 4 bonds to O, of 2.26 to 2.56 Å, change by between −0.03 and +0.52 Å. The Pb moves 0.44 Å relative to those neighbours.", "With the Fermi level at the valence-band top, the formation energy is 1.52 eV at a charge of 0. By these runs that charge is never stable.", "H₂ is taken as no richer than at 1000 K and 1 bar, and all else is at 0 K. Steam and hydrogen's other gaseous compounds are counted only as solids at 0 K, so in a crystal that hydrogen reduces easily the true formation energy is higher. With the Fermi level less than 1.55 eV above the valence-band top its energy is below zero, so it would form until it had pushed the Fermi level back."]}, "run_times": {"this_property": ["Our DFT code, r²SCAN single point (27 atoms, 36 k-points): 12 s on 16 vCPUs (AMD EPYC).", "Our DFT code, HSE06 single point with band energies (27 atoms, 18 k-points, bands at 4 k-points): 3.3 min on 16 vCPUs (AMD EPYC).", "Our DFT code, r²SCAN single point with band energies (27 atoms, 60 k-points, bands at 4 k-points): 17 s on 16 vCPUs (AMD EPYC).", "Our DFT code, r²SCAN DFPT Γ-point phonons, permittivity and Born charges with their ground state (27 atoms, 36 k-points, further k-points of its own for the field's response): 1.8 min on 16 vCPUs (AMD EPYC).", "pydefect, finite-size charge corrections, 20 runs: 2 to 7 s each on 4 vCPUs, summing to 71 s.", "Its runs, timed or not, include those on the perfect crystal, and any on an element, but not those behind its hull of competing phases."]}}